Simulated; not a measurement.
{"formula": "TlAg3TiSe4", "space_group": "P-43m", "property": "band gap", "method": {"name": "HSE06, without phonons or spin–orbit coupling, but for the values that name the coupling", "program": "dft", "known_error": "In our tests on nine compounds of Cu with an early transition metal, HSE06 was usually too wide, by 0.3 eV on average, and in two such oxides of Ag it was within 0.25."}, "notes": ["HSE06's band edges were sought on its k-mesh, at points where the ground state's bands lie at or near their edges, and where its own levels pointed to a narrower gap. So a place that symmetry doesn't fix is usually taken from those bands, and is only rough.", "The change that spin–orbit coupling makes to the gap is from HSE06 made self-consistent with it.", "Coordinates of k are in the reciprocal axes of the conventional cell."], "values": {"band_gap_eV": 2.17, "gap_type": "indirect", "valence_top_at": "R", "conduction_bottom_at": "X", "least_direct_gap_eV": 2.69, "least_direct_gap_at": "near k = (0.46, 0.46, 0)", "band_gap_with_spin_orbit_eV": 2.06, "least_direct_gap_with_spin_orbit_eV": 2.48}, "structure": {"cell": {"a": 6.325}, "sites": [["Tl", "1a", 0, 0, 0], ["Ag", "3c", 0, 0.5, 0.5], ["Ti", "1b", 0.5, 0.5, 0.5], ["Se", "4e", 0.2787, 0.2787, 0.2787]], "relaxed_in": "r²SCAN+rVV10", "starting_structure": "a calculated one, made by putting other elements into a structure from the Materials Project or the Crystallography Open Database and relaxing it with the learned potential PET-OMat"}, "ground_state": {"method": "r²SCAN+rVV10", "program": "dft", "energy_above_hull_meV_per_atom": 48, "band_gap_eV": 1.47, "band_gap_with_spin_orbit_eV": 1.4, "magnetic_order": "none"}, "run_times": {"this_property": ["HSE06 single point with band energies, 3 runs (9 atoms): from 13 s (3×3×3 k-mesh, bands at 3 k-points) to 22 s (54 k-points, bands at 2 k-points) on 16 vCPUs (Intel Xeon), summing to 51 s.", "HSE06+SOC single point with band energies (9 atoms, 3×3×3 k-mesh, bands at 3 k-points): 69 s on 32 vCPUs (Intel Xeon).", "Together these used 50 vCPU-minutes."]}}